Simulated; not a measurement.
{"formula": "Cu3Si", "space_group": "Fm-3m", "property": "relaxed structure and formation energy", "method": {"name": "r²SCAN", "program": "dft", "known_error": "On alloys and other crystals with few anions or none in our tests, it missed measured formation enthalpies by 0.05 eV per atom and volumes by 1.5% on average. Its competing phases and elements may have used any of our builds. Put on one zero, their energies agreed within 0.13 meV per atom in nine of ten, but about one magnetic run in fifty ended in another state."}, "notes": ["A learned potential took the relaxation's first steps, and DFT finished it. No distortion of lower symmetry was looked for, except any that an order of spins or orbitals brings, so the crystal may be unstable against one.", "The hull is built from a list of measured and predicted phases of these elements, in the same method. Most of those were relaxed by a learned potential and then loosely by DFT, which in a few left the potential's cell as it was.", "In our tests the cohesive energies of 22 transition metals missed by 0.4 eV per atom on average, and a compound carries its elements' errors in proportion.", "The states at the Fermi level are averaged over about 0.1 eV.", "A label such as Cu1 counts that element's sites, in the structure's order.", "The formation energy is relative to fcc Cu and diamond Si."], "structure": {"cell": {"a": 5.718}, "sites": [["Cu", "4a", 0, 0, 0], ["Cu", "8c", 0.25, 0.25, 0.25], ["Si", "4b", 0.5, 0.5, 0.5]], "relaxed_in": "r²SCAN", "before_relaxation": {"source": "a calculated one from the Alexandria database", "space_group": "Fm-3m", "cell": {"a": 5.79}, "sites": [["Cu", "4a", 0, 0, 0], ["Cu", "8c", 0.25, 0.25, 0.25], ["Si", "4b", 0.5, 0.5, 0.5]]}}, "values": {"formation_energy_eV_per_atom": -0.007, "energy_above_hull_meV_per_atom": 69, "cohesive_energy_eV_per_atom": 4.09, "band_gap_eV": 0.0, "states_at_fermi_level_per_eV_per_atom": 0.21, "unenhanced_sommerfeld_coefficient_mJ_per_K2_per_mol_of_atoms": 0.5, "density_g_per_cm3": 7.77, "volume_Å3_per_atom": 11.69, "magnetic_order": "none", "dimensions_of_bonding": 3, "is_polar": false, "nearest_neighbours_Å": {"Cu–Cu": 2.48, "Cu–Si": 2.48}, "neighbours": {"Cu1": "8 Cu at 2.48 Å and 6 Si at 2.86 Å", "Cu2": "10 Cu (4 at 2.48 and 6 at 2.86 Å) and 4 Si at 2.48 Å", "Si": "14 Cu (8 at 2.48 and 6 at 2.86 Å)"}, "lowest_mixture_of_other_formulas": [{"formula": "Cu4Si", "space_group": "P2_13", "share_of_atoms": 0.938, "formation_energy_eV_per_atom": -0.081, "structure_is_from": "our own calculations"}, {"formula": "Si", "share_of_atoms": 0.062}], "energy_above_that_mixture_meV_per_atom": 69}, "measured": ["Measured on Cu3Si (phase not stated): formation enthalpy -13.6 kJ/mol.", "Measured on Cu3Si (phase not stated): formation enthalpy -0.0352 eV/atom."], "notes_on_the_results": {"notes": ["Another structure of this formula, one built by analogy in space group Pmmn, lies 57 meV per atom below the crystal. That structure has a formation energy of −0.063 eV per atom and 11.6 Å³ per atom, and is listed with 8 atoms in its primitive cell. On its own mesh of k-points, that structure's gap is zero in r²SCAN.", "No lower state came from starting with parallel spins."]}, "run_times": {"relaxation_and_ground_state": ["The learned potential PET-MAD, first guess at the structure, which DFT may not use (4 atoms): 9 s on 4 vCPUs (Intel Xeon).", "r²SCAN single point, 4 runs (4 atoms): from 4 s (6×6×6 k-mesh, spin-polarised) to 6 s (9×9×9 k-mesh, spin-polarised, light settings) on 4 vCPUs (AMD EPYC), summing to 20 s.", "r²SCAN relaxation, 2 runs (4 atoms, 5 steps): 7 s (9×9×9 k-mesh) and 14 s (17×17×17 k-mesh) on 4 vCPUs (AMD EPYC).", "r²SCAN single point with band energies (4 atoms, 1,024 k-points, bands at 145 k-points): 7 s on 4 vCPUs (AMD EPYC).", "Together these used 3.8 vCPU-minutes."]}}